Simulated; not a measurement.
{"formula": "RbCl", "space_group": "Fm-3m", "property": "relaxed structure and ground state", "method": {"name": "optB86b-vdW", "program": "VASP 6.6.1", "in_general": "The crystal is relaxed with density functional theory in VASP, a plane-wave PAW code, using optB86b-vdW, a nonlocal van der Waals functional, with spin. DFT starts from a learned potential's guess (PET-MAD or PET-OMat) where that lies near the starting structure, and from the starting structure too where the guess goes far. A few collinear magnetic orders are tried wherever a moment survives, and the relaxation keeps the starting symmetry unless such an order lowers it. All this is at 0 K, for perfectly ordered crystals, without zero-point energy, spin–orbit coupling or a Hubbard U. VASP gives the energies, forces and stresses, and our own optimiser moves the atoms and the cell, with the stress corrected for the finite cutoff."}, "structure": {"cell": {"a": 6.557}, "sites": [["Rb", "4a", 0, 0, 0], ["Cl", "4b", 0.5, 0.5, 0.5]], "relaxed_in": "optB86b-vdW", "starting_structure": "a measured one from the Crystallography Open Database", "before_relaxation": {"space_group": "Fm-3m", "cell": {"a": 6.579}, "sites": [["Rb", "4a", 0, 0, 0], ["Cl", "4b", 0.5, 0.5, 0.5]]}}, "values": {"volume_Å3_per_atom": 35.24, "density_g_per_cm3": 2.85, "formation_energy_eV_per_atom": -2.154, "band_gap_eV": 4.94, "least_direct_gap_eV": 4.94, "magnetic_order": "none"}, "measured": ["Measured at an unlisted temperature: a = 6.579 Å (source paper unknown; COD 9009736). That cell is probably in the old kX units, and so may be 0.2% too short. The relaxed volume is 1.0% smaller."], "notes_on_the_results": {"notes": ["Relaxed RbCl: space group Fm-3m, 2 atoms in the primitive cell, 35.24 Å³ per atom, 2.85 g/cm³", "Neighbours: Rb has 6 Cl at 3.28 Å [RbCl₆ octahedron]. Cl has 6 Rb at 3.28 Å.", "Formation energy: −2.154 eV per atom, from bcc Rb (space group Im-3m) and Cl₂ molecules.", "Magnetism: no moments survive from a start with parallel spins.", "Band gap (optB86b-vdW): 4.94 eV, direct, at Γ."]}, "run_times": {"this_calculation": ["VASP, optB86b-vdW single point (2 atoms, 4×4×4 k-mesh, spin-polarised, light settings): 15 s on 16 vCPUs (AMD EPYC).", "The learned potential PET-OMat, finite-difference Hessian to precondition DFT's relaxation, 2 runs (2 atoms): 7 to 11 s each on 4 vCPUs (AMD EPYC).", "VASP, optB86b-vdW relaxation, 2 runs (2 atoms): 43 s (7×7×7 k-mesh, 3 steps) and 47 s (4×4×4 k-mesh, 4 steps) on 16 vCPUs (AMD EPYC).", "VASP, optB86b-vdW single point with band energies (2 atoms, 5×5×5 k-mesh, bands at 49 k-points): 28 s on 16 vCPUs (AMD EPYC).", "Together these used 37 vCPU-minutes."]}}